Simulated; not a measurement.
{"formula": "Ba3CaMo2O9", "space_group": "C2", "property": "a calculation that gave no result", "of": {"calculation": "a search for hops corrected by DFT", "settings": {"ion": "O", "by": "interstitial", "directions": 1}}, "method": {"name": "a search for hops corrected by DFT, for the crystal as relaxed in r²SCAN+U (U = 2.7 eV on Mo)", "program": "UPET 0.3.1, and the DFT code"}, "notes": ["The remaining notes are on the crystal's structure and ground state.", "The gap in r²SCAN+U may be too narrow, but a U on Mo or W can also open a gap in a crystal that is really a metal.", "r²SCAN+U can choose the wrong magnetic order, or give one to a crystal that really has none.", "A U can give moments to a compound with one d electron that really has none, as it does the metal SrVO₃, and VO₂, whose ions really pair.", "With a U, an order of the d orbitals can distort a crystal far more than it really does."], "caution": "Some of these results are doubtful; see the notes after them.", "structure": {"cell": {"a": 10.27, "b": 5.846, "c": 7.241, "beta": 90.74}, "sites": [["Ba", "2a", 0, 0, 0], ["Ba", "4c", 0.1671, 0.4936, 0.3319], ["Ca", "2b", 0, 0.996, 0.5], ["Mo", "4c", 0.1653, 0.4944, 0.8327], ["O", "2a", 0, 0.5008, 0], ["O", "4c", 0.0874, 0.263, 0.6848], ["O", "4c", 0.0919, 0.7333, 0.6954], ["O", "4c", 0.1796, 0.9895, 0.3193], ["O", "4c", 0.2452, 0.2808, 0.0043]], "relaxed_in": "r²SCAN+U (U = 2.7 eV on Mo)", "starting_structure": "a calculated one from the Alexandria database"}, "ground_state": {"method": "r²SCAN+U", "program": "dft", "energy_above_hull_meV_per_atom": 10, "magnetic_order": "antiferromagnetic"}, "notes_on_the_results": {"notes": ["Those differ slightly, which adds to the error of any difference between the runs, and can by itself fail a check.", "No barrier is given for interstitial O, since DFT didn't settle the saddle in 10 steps from the learned potential's structure. The search ran in the learned potential PET-OMat, in a supercell of 60 atoms that repeats every 9.3 Å, with the crystal's lattice held. The interstitial is made by adding O²⁻, against a uniform background charge. As the potential relaxes it in this supercell, without DFT, the interstitial can rest in several forms. The lowest turned up only along one of the paths, and is a pair of O atoms 2.30 Å apart that share one O1 site. Form A, which is 0.08 eV higher, is a pair of O atoms 2.33 Å apart that share one O1 site. Form B, which is 0.10 eV higher, is a pair of O atoms 2.39 Å apart that share one O5 site. Form C, which is 0.47 eV higher, is a pair of O atoms 2.25 Å apart that share one O2 site. Form D, which is 0.83 eV higher, is spread out, with 3 O atoms off their sites in place of 2, whose sites span 2.77 Å. In r²SCAN+U, form A is the lowest, and the form that turned up along a path is 0.01 eV higher and form B is 0.01 eV higher. Energies are counted from the interstitial's lowest form, and the potential's values, in the same supercell, are in brackets. Those values, all of the potential's other figures below and the lengths of the hops come from structures that the potential relaxed and DFT didn't. The potential's figures are counted from its own lowest form, which it puts 0.08 eV below the one that is lowest in r²SCAN+U. The interstitial's hops calculated in r²SCAN+U are one from form A to form B, in which 2 atoms move together, by 1.08 and 1.03 Å, with its saddle at −0.04 eV (0.11); one from form A to form B, in which 3 atoms move together, by 1.37, 1.25 and 0.82 Å, at 0.49 eV (0.19). DFT's steps broke off before they had settled the saddle at 0.49 eV, so that energy is only the last step's, and is no result. The potential's own energies, on structures that it relaxed and DFT didn't, give 0.19 eV in this supercell. DFT has no energy for the saddle that limits the path, so none of its figures counts as a value. DFT starts each form from the potential's structure, and can relax it into another, so two forms with one energy in DFT may have become the same. In the supercell the potential has 0.28 eV for the saddle that limits its own easiest path, and on the same structures, with no atom moved, a second potential, MACE-MPA-0, has 0.22 eV.", "The remaining notes are on the crystal's structure and ground state.", "The crystal's relaxation began in space group P-3m1 with 15 atoms in the primitive cell, and didn't keep that symmetry."]}, "run_times": {"this_calculation": ["The learned potential PET-OMat, relaxations and nudged elastic bands for an interstitial's hops, then single points of the smaller cell in MACE-MPA-0 (61 atoms, at least 23 paths, minima and saddles relaxed again with 241 atoms): 99 min on 16 vCPUs (AMD EPYC).", "The learned potential PET-OMat, finite-difference Hessian to precondition DFT's steps, 5 runs (61 atoms): 45 to 55 s each on 4 vCPUs (AMD EPYC), summing to 4.3 min.", "r²SCAN+U single point, 18 runs (61 atoms, 1 k-point, spin-polarised, charged cell): 49 s to 3.5 min each on 4 vCPUs, summing to 34 min.", "r²SCAN+U single point, 11 runs (61 atoms, 1 k-point, spin-polarised, charged cell): 2.5 to 26 min each on 4 vCPUs, summing to 2.0 h.", "Together these used 37 vCPU-hours."]}}